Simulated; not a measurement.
{"fragment": "Ti(N(CH3)2)2(HCl)N", "formula": "TiC4H13N3Cl", "face": "TiN(100)", "about": "Part of a network of reactions for the thermal atomic layer deposition of TiN on itself. The slab was cut from the crystal at rev-vdW-DF2's lattice (a = 4.230 Å), and is 6.4 Å thick, with its lowest 50% of atoms held and N and Ti outermost. In rev-vdW-DF2 it had the lowest surface energy of 6 endings with the film's own formula, of 6 low-index faces that aren't polar, each in its smallest cell. In rev-vdW-DF2's tests of this slab with Cl, CO and an adatom, a finer k-mesh than the energies' moved an energy of adsorption by up to 0.03 eV (1.4%), a wider cell (where the site was the same) by 0.010 eV (0.5%), and more held layers by 0.12 eV (6.2%), where the percentages are of those energies' mean size. Its low work function can bring the program's warning of density in the vacuum, but 7.5 Å more vacuum moved the energies of NH₃, NH₂ and Br by under 0.001 eV (0.1% of their binding). Vibrations are taken on a rigid slab, so by the reduced mass the stretch of a bond to one of its N, other than H's, can be a quarter or more too low.", "method": "Plane-wave PAW DFT. rev-vdW-DF2 made the structures and vibrations, from starts that learned potentials proposed, and r²SCAN+rVV10, optB88-vdW and RPBE are single points on those structures. optB88-vdW is close kin to rev-vdW-DF2, so their agreement shows little, and RPBE has no dispersion, so it binds large fragments too weakly. A star marks what is adsorbed. Each fragment is alone in its cell on a clean face, where a film that grows is crowded and rough. Energies are electronic, with no zero-point energy unless they say so. The slab is Ti48N48, with its lowest 48 atoms held, in a cell of 1.07 nm² by 25 Å, with a dipole correction. Its k-mesh is 2×2 shifted for structures and 3×3 for energies, which are extrapolated from a Gaussian smearing of 0.2 eV. Each energy had a search for lower electronic states. rev-vdW-DF2's also tested for a magnet, and the other methods have spin only where it found one. Free molecules and solids were relaxed in rev-vdW-DF2 too, in cells and meshes of their own, and each method has one cutoff for them and the slab. Atoms count as bonded within 1.22 times the sum of their covalent radii plus 0.1 Å, and hollows of different stacking aren't told apart. Wavenumbers are with the slab held still, so by the reduced mass the stretch of a bond to one of its atoms is too low, by up to about half where that atom is much the lighter.", "search": "The learned potential PET-MAD relaxed 112 starts, which were made by docking it at random sites. It then tried 96 changes to the lowest. Another learned potential relaxed 144 more starts. DFT relaxed 3 of the proposed structures. Its state came from none of those searches' starts, but from a second search or a saddle's descent.", "known_errors": ["Against 9 binding energies of H, O and small molecules on Ru, Rh and Ir, derived from measurements, the mean absolute error was 0.33 eV (29% of the mean size) in rev-vdW-DF2, 0.49 (43%) in r²SCAN+rVV10, 0.33 (29%) in optB88-vdW and 0.29 (25%) in RPBE. In rev-vdW-DF2, all of them were too strong. RPBE's error is mostly that of NH₃ and two alkanes, which it binds too weakly or not at all. In rev-vdW-DF2, 7 differences between them of over 0.2 eV (0.61 on average) were 25% off, and 100% had the right sign. So rev-vdW-DF2 missed our pass mark (0.2 eV and 25%, with differences under 50% off and 85% right in sign). Trends between faces are barely tested. No measured case had a halogen, a precursor or a large ligand, or was on Mo or a compound.", "In all 26 whole reactions that were checked against tabulated enthalpies (of metal halides, carbonyls and RuO₄), all four methods put the way from the gaseous precursor to the film too far uphill, by a mean 1.6 to 1.9 eV a molecule (47% to 57% of the mean size). Their spread doesn't show this error, and how it's shared among the steps is unknown.", "A random 75 early fragments were searched again, about three times as hard and from another seed. In rev-vdW-DF2 that found a state over 0.1 eV lower (3% of a mean formation energy) in 6 of them, by at most 0.8 eV. The larger ones among them had had about 50 to 65 starts on PET-MAD, where later ones have 112."], "first_starts_that_became_something_else_on_PET-MAD": {"Ti(N(CH3)2)2NCl* + H*": 59, "Ti(N(CH3)2)2(NH)Cl*": 21, "Ti(HN(CH3)2)(N(CH3)2)NCl*": 17, "Ti(N(CH3)2)NCl* + HN(CH3)2*": 2, "others": 7}, "formation_energy_eV": {"reaction": "Ti(solid) + 4 CH4(g) + 3 NH3(g) + HCl(g) → Ti(N(CH3)2)2(HCl)N* + 6.5 H2(g)", "rev-vdW-DF2": 0.39, "r²SCAN+rVV10": 0.38, "optB88-vdW": -0.15, "RPBE": 3.66, "range": "3.81 eV, 333% of their mean size (0.54 eV without RPBE)", "signs": "differ"}, "in_rev-vdW-DF2": {"bonded": "Ti to 1 N and 4 Ti; N to 1 Ti (×3)", "bonds_to_the_slab_Å": {"Ti1–N(s)": [2.0], "Ti1–Ti(s)": [2.75, 3.02, 3.02, 3.32], "N6–Ti(s)": [2.27], "N15–Ti(s)": [2.28], "N22–Ti(s)": [1.91]}, "own_bonds_Å": {"Ti1–N6": 2.13, "C2–N6": 1.46, "N6–C7": 1.47, "Ti1–N15": 2.12, "C11–N15": 1.47, "N15–C16": 1.46, "Ti1–Cl20": 2.81, "Cl20–H21": 1.3, "Ti1–N22": 1.73}, "bader_charge_e": -0.67, "bader_charges_e": {"Ti1": 1.74, "C2": 0.32, "N6": -1.16, "C7": 0.3, "C11": 0.3, "N15": -1.16, "C16": 0.33, "Cl20": -0.26, "N22": -1.17}, "work_function_eV": {"clean": 3.17, "with_it": 2.81}, "d_band_centre_of_the_bonded_atoms_when_clean_eV": 0.79, "largest_move_of_a_slab_atom_Å": 0.3, "wavenumbers_cm-1": "29 32 67 83 88 96 130 145 168 176 196 212 231 246 263 267 277 287 292 293 332 334 350 404 405 486 495 561 834 910 918 1024 1025 1062 1063 1105 1107 1111 1112 1198 1199 1369 1369 1394 1395 1403 1404 1431 1432 1436 1436 1448 1451 2783 2786 2798 2833 2836 2861 2864 2883 2886 2967 2968 3018 3018", "poses_and_their_eV_above_it_on_the_structures_mesh": [["Ti to 1 N and 4 Ti; N to 1 Ti (×3)", 0.0], ["Ti to 1 N and 4 Ti; N to 1 Ti (×2); N to 1 N and 2 Ti", 2.33]], "structure_Å": "Ti1 0.00 0.00 2.07; C2 2.08 -2.14 2.86; H3 2.03 -2.12 3.96; H4 2.78 -1.36 2.52; H5 2.54 -3.12 2.59; N6 0.76 -1.98 2.27; C7 -0.13 -2.98 2.86; H8 -1.15 -2.87 2.46; H9 -0.18 -2.87 3.96; H10 0.24 -4.01 2.66; C11 -1.27 2.70 2.86; H12 -1.32 3.79 2.65; H13 -2.16 2.20 2.46; H14 -1.27 2.58 3.96; N15 -0.06 2.11 2.27; C16 1.10 2.78 2.86; H17 1.06 2.74 3.97; H18 1.14 3.86 2.59; H19 2.04 2.32 2.52; Cl20 0.06 0.01 4.87; H21 1.28 0.27 5.24; N22 -1.69 -0.34 2.02; Ti(s) -0.15 2.19 -0.01; Ti(s) 2.42 0.49 -0.16; Ti(s) -1.91 -0.38 0.13; Ti(s) 0.70 -2.07 0.00; N(s) 0.27 0.06 0.08"}, "doubts": ["Some of these results are doubtful; see the notes after them."], "notes_on_the_results": {"doubts": ["In DFT 1 of its 3 starts didn't stay whole, and the lowest of those became Ti(N(CH3)2)2(NH)Cl*, so this minimum may be a high and short-lived one, whose energy is no guide to how strongly the face binds it."]}, "run_times": ["a search for a fragment's poses with the learned potential PET-MAD (118 atoms): 2,120 s on 16 vCPUs (Intel Xeon).", "relaxations with a learned potential, and not DFT (118 atoms): 38 s on one shared H100.", "rev-vdW-DF2 relaxation of a slab, 4 runs (96 to 118 atoms): 72 to 1,018 s each on 16 vCPUs (AMD EPYC, Intel Xeon).", "rev-vdW-DF2 single point on a slab, with a search for lower electronic states, 3 runs (96 to 118 atoms): 53 to 571 s each on 16 vCPUs (AMD EPYC, Intel Xeon).", "r²SCAN+rVV10 single point on a slab, with a search for lower electronic states, 2 runs (96 to 118 atoms): 141 to 196 s each on 16 vCPUs (AMD EPYC).", "optB88-vdW single point on a slab, with a search for lower electronic states, 2 runs (96 to 118 atoms): 53 to 80 s each on 16 vCPUs (AMD EPYC).", "RPBE single point on a slab, with a search for lower electronic states, 2 runs (96 to 118 atoms): 50 to 125 s each on 16 vCPUs (AMD EPYC, Intel Xeon).", "rev-vdW-DF2 force constants of an adsorbate by finite differences in the DFT code, 4 runs (118 atoms): 588 to 804 s each on 16 vCPUs (AMD EPYC, Intel Xeon)."]}